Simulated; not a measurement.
{"formula": "RbPt2S3", "space_group": "R-3m", "property": "electronic permittivity and Born charges", "method": {"name": "HSE06 perturbation theory, with the ions held, on the structure from r²SCAN", "program": "dft", "known_error": "In our tests of HSE06 on 19 crystals without moments, the electronic permittivity was typically 2% from the measured one, and at worst 35% too low."}, "notes": ["The indices and the reflectance, at normal incidence, hold well below the gap and above the vibrations, and the polarisability is by Clausius and Mossotti's relation. A single permittivity is a mean over directions, and the single index and the reflectance follow from the mean electronic permittivity. The principal indices are listed lowest first, and the birefringence is their spread.", "Tensors have x along a and y in the plane of a and b, and a Born tensor is that of the atom at its site's listed position, with a row for each direction of the field. An element's sites are numbered in the structure's order.", "The structure's stability wasn't tested in HSE06.", "The values leave out spin–orbit coupling.", "The remaining notes are on the crystal's structure and ground state.", "The gap in r²SCAN is typically 20 to 30% too narrow, by our tests.", "With spin–orbit coupling a gap in r²SCAN is usually too narrow, so it needn't be nearer the real one than the gap without."], "caution": "Some of these results are doubtful; see the notes after them.", "values": {"electronic_permittivity": 6.58, "refractive_index": 2.56, "principal_refractive_indices": [1.864, 2.851, 2.851], "birefringence": 0.987, "reflectance_below_the_gap": 0.193, "electronic_polarisability_Å3_per_formula_unit": 22.8, "electronic_permittivity_tensor": [[8.13, 0, 0], [0, 8.13, 0], [0, 0, 3.47]], "born_charges_e": [{"site": "Rb", "mean": 1.35, "tensor": [[1.13, 0, 0], [0, 1.13, 0], [0, 0, 1.79]]}, {"site": "Pt1", "mean": 1.96, "tensor": [[3.02, 0, 0], [0, 3.02, 0], [0, 0, -0.14]]}, {"site": "Pt2", "mean": 0.36, "tensor": [[1.67, 0, 0], [0, -0.28, -0.83], [0, -0.56, -0.32]]}, {"site": "S", "mean": -0.96, "tensor": [[-1.37, 0.24, -0.04], [0.24, -1.09, 0.02], [0.1, -0.06, -0.41]]}]}, "structure": {"cell": {"a": 7.096, "c": 20.192}, "sites": [["Rb", "6c", 0, 0, 0.194], ["Pt", "3a", 0, 0, 0], ["Pt", "9e", 0.5, 0, 0], ["S", "18h", 0.1628, 0.8372, 0.6086]], "relaxed_in": "r²SCAN", "starting_structure": "a calculated one from the Materials Cloud three-dimensional crystals database, as copied in the data set Massive Atomic Diversity"}, "ground_state": {"method": "r²SCAN", "program": "dft", "energy_above_hull_meV_per_atom": 0, "magnetic_order": "none"}, "notes_on_the_results": {"notes": ["Where the gap without exact exchange is narrow or closed, as it is here, HSE06's electronic permittivity can be far off."]}, "run_times": {"this_property": ["HSE06 single point (12 atoms, 3×3×3 k-mesh): 14 s on 16 vCPUs (AMD EPYC).", "HSE06 DFPT permittivity and Born charges with their ground state (12 atoms, 3×3×3 k-mesh, further k-points of its own for the field's response): 64 s on 32 vCPUs (AMD EPYC).", "Together these used 38 vCPU-minutes."]}}